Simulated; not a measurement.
{"formula": "Ag2PdF6", "space_group": "P-31m", "property": "spin–orbit splittings at the band edges", "method": {"name": "r²SCAN with spin–orbit coupling", "program": "dft", "known_error": "In our tests on 11 semiconductors with no atom heavier than tellurium, r²SCAN's split-off energies were typically 5% under the measured ones (in Carrier and Wei, arXiv:cond-mat/0403409), while its gaps are usually too narrow, and its spin splittings have had only one test against measurement (Sakano et al., arXiv:1205.3005)."}, "notes": ["The bands, and so the gap, were made self-consistent with spin–orbit coupling, with no atom moved.", "The crystal has an inversion, which with time reversal keeps every level twofold, so no band's spins are split.", "Coordinates of k are in the reciprocal axes of the conventional cell.", "The remaining notes are on the crystal's structure and ground state.", "r²SCAN puts Cu's and Ag's filled d levels too high, so such a compound's gap is typically 1 to 2 eV too narrow, and can close."], "values": {"r²SCAN_gap_without_the_coupling_eV": 1.25, "r²SCAN_gap_with_the_coupling_eV": 1.23, "valence_top_at": "near k = (0.06, −0.02, 0.23)", "conduction_bottom_at": "near k = (0.39, 0.22, 0.5)", "valence_spin_splitting_meV": 0, "valence_spin_splitting_coefficient_α_eV_Å": 0, "conduction_spin_splitting_meV": 0, "conduction_spin_splitting_coefficient_α_eV_Å": 0}, "structure": {"cell": {"a": 5.489, "c": 4.889}, "sites": [["Ag", "2c", "1/3", "2/3", 0], ["Pd", "1b", 0, 0, 0.5], ["F", "6k", 0.2909, 0, 0.2701]], "relaxed_in": "r²SCAN", "starting_structure": "a guess, made by putting other elements into another crystal's structure, and relaxing or resizing it with learned potentials"}, "ground_state": {"method": "r²SCAN", "program": "dft", "energy_above_hull_meV_per_atom": 0, "magnetic_order": "none"}, "notes_on_the_results": {"notes": ["Without the coupling, neither edge is a threefold level that lies clear of the other bands, so no split-off energy is given.", "The remaining notes are on the crystal's structure and ground state.", "The crystal's relaxation began in space group P-3 with 9 atoms in the primitive cell, and ended within 0.03 Å of the higher symmetry of space group P-31m."]}, "run_times": {"this_property": ["r²SCAN+SOC single point with band energies (9 atoms, 81 k-points, with a search for the band edges over many further k-points): 8 s on 16 vCPUs (AMD EPYC)."]}}